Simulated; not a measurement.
{"series": "Sharp joins with Al3Hf(112)", "what_changes": "the other conductor, and with it the match of the lattices", "about": "These values are gathered from the members' own records, and the series may have further members that aren't given here. A pair of members is compared in the methods that have both. The methods disagree on it if two put it in opposite orders, each by more than any stated margin, and it's otherwise too close to tell if one is within that margin. Signs are counted likewise. A percentage is null where the mean size is within the margin. Agreement between methods doesn't show that they're right.", "quantities": [{"quantity": "the specific resistance at 300 K, in fΩ m²", "methods_and_checks": ["Landauer transmission at zero bias between perfect leads, by plane-wave DFT, with every method on one structure. The value is 1/G − (1/G₁ + 1/G₂)/2, where G₁ and G₂ are the ballistic conductances of the two leads alone. This method missed its lab check. On sharp joins of 27 pairs of elemental metals, the main method differed from the resistances measured in cold, mostly sputtered multilayers by a factor of 1.8 on average, with 16 too high, and several off by over threefold. A magnet counted by a quarter of the sum of its two spins' resistances. Without the 4 pairs that mix most in those samples the mean factor was 1.6. Where two pairs' measurements differ by over 75%, it ordered them rightly 83% of the time. Through a layer of h-BN it was many orders of magnitude under the one measurement, whose transferred sheet may not have been in clean contact. We found no usable measurement for a conducting liner, a residue or a compound's join."], "members": [{"member": "Cu(111)", "note": "15:3 cells of Cu:Al3Hf, with their closest rows 11° apart and strains of up to 3.0%. Other forms, in r²SCAN: 1.33 (0.03 J/m² higher).", "r²SCAN": 1.37, "PBEsol": 1.38, "LAK": 1.36, "PBEsol+SOC": 1.39}, {"member": "Mo(110)", "note": "12:3 cells of Mo:Al3Hf, with their closest rows 0° apart and strains of up to 0.8%.", "r²SCAN": 1.84, "PBEsol": 1.79, "LAK": 1.88, "PBEsol+SOC": 1.81}, {"member": "Ru(0001)", "note": "14:3 cells of Ru:Al3Hf, with their closest rows 25° apart and strains of up to 2.9%. Other forms, in r²SCAN: 1.89 (0.00 J/m² higher).", "r²SCAN": 2.37, "PBEsol": 2.34, "LAK": 2.36, "PBEsol+SOC": 2.35}], "agreement": {"margin": 0.02, "all methods": {"on_each_member's_sign": {"agree": 3, "disagree": 0}, "on_each_pair's_order": {"agree": 3, "disagree": 0}}, "PBEsol against r²SCAN": {"on_each_member's_sign": {"agree": 3, "disagree": 0}, "on_each_pair's_order": {"agree": 3, "disagree": 0}, "mean_difference": -0.0233, "mean_absolute_difference_as_percent_of_the_mean_size": 1.6, "mean_absolute_difference_in_changes_between_members_as_percent_of_their_mean_size": 6.0}, "LAK against r²SCAN": {"on_each_member's_sign": {"agree": 3, "disagree": 0}, "on_each_pair's_order": {"agree": 3, "disagree": 0}, "mean_difference": 0.00667, "mean_absolute_difference_as_percent_of_the_mean_size": 1.1, "mean_absolute_difference_in_changes_between_members_as_percent_of_their_mean_size": 5.0}, "PBEsol+SOC against r²SCAN": {"on_each_member's_sign": {"agree": 3, "disagree": 0}, "on_each_pair's_order": {"agree": 3, "disagree": 0}, "mean_difference": -0.01, "mean_absolute_difference_as_percent_of_the_mean_size": 1.3, "mean_absolute_difference_in_changes_between_members_as_percent_of_their_mean_size": 5.0}}}, {"quantity": "the work of adhesion (the least, where several interfaces were parted), in J/m²", "methods_and_checks": ["Plane-wave DFT, at 0 K, with the other methods as single points. Works of adhesion missed our lab check, on 12 similar pairs, nearly all with Cu. Clean cells at 0 K differed from the measurements, most of which were made hot, by 99% of their size on average (10 too high)."], "members": [{"member": "Cu(111)", "note": "15:3 cells of Cu:Al3Hf, with their closest rows 11° apart and strains of up to 3.0%.", "r²SCAN": 2.81, "PBEsol": 2.99, "RPBE": 2.2}, {"member": "Mo(110)", "note": "12:3 cells of Mo:Al3Hf, with their closest rows 0° apart and strains of up to 0.8%.", "r²SCAN": 4.13, "PBEsol": 4.3, "RPBE": 3.56}, {"member": "Ru(0001)", "note": "14:3 cells of Ru:Al3Hf, with their closest rows 25° apart and strains of up to 2.9%.", "r²SCAN": 4.07, "PBEsol": 4.25, "RPBE": 3.44}], "agreement": {"margin": 0.05, "all methods": {"on_each_member's_sign": {"agree": 3, "disagree": 0}, "on_each_pair's_order": {"agree": 2, "disagree": 0, "too_close_to_tell": 1}}, "PBEsol against r²SCAN": {"on_each_member's_sign": {"agree": 3, "disagree": 0}, "on_each_pair's_order": {"agree": 2, "disagree": 0, "too_close_to_tell": 1}, "mean_difference": 0.177, "mean_absolute_difference_as_percent_of_the_mean_size": 4.8, "mean_absolute_difference_in_changes_between_members_as_percent_of_their_mean_size": 0.8}, "RPBE against r²SCAN": {"on_each_member's_sign": {"agree": 3, "disagree": 0}, "on_each_pair's_order": {"agree": 3, "disagree": 0}, "mean_difference": -0.603, "mean_absolute_difference_as_percent_of_the_mean_size": 16.4, "mean_absolute_difference_in_changes_between_members_as_percent_of_their_mean_size": 4.5}}}]}